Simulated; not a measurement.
{"fragment": "CH3OH", "formula": "CH4O", "covered_by": "CO*, 6 in the cell, or 5.9 a nm²", "face": "Ru(0001)", "about": "Part of a network of reactions for the thermal atomic layer deposition of Ru on itself. The slab was cut from the crystal at rev-vdW-DF2's lattice (a = 2.711, c = 4.276 Å), and is 6.4 Å thick, with its lowest 50% of atoms held. In rev-vdW-DF2's tests of this slab with Cl, CO and an adatom, a finer k-mesh than the energies' moved an energy of adsorption by up to 0.01 eV (0.5%), a wider cell (where the site was the same) by 0.01 eV (0.6%), and more held layers by 0.07 eV (3.3%), where the percentages are of those energies' mean size.", "method": "Plane-wave PAW DFT in our DFT code. rev-vdW-DF2 made the structures and vibrations, from starts that learned potentials proposed, and r²SCAN+rVV10, optB88-vdW and RPBE are single points on those structures. optB88-vdW is close kin to rev-vdW-DF2, so their agreement shows little. RPBE has no dispersion, so it binds large fragments too weakly, to the slab and to each other. A star marks what is adsorbed. Energies are electronic, with no zero-point energy unless they say so. PET-MAD ran with D3 dispersion. The slab is Ru64, with its lowest 32 atoms held, in a cell of 1.02 nm² by 22.5 Å, with a dipole correction. Its k-mesh is 2×2 shifted for structures and 3×3 shifted for energies, which are extrapolated from a Gaussian smearing of 0.2 eV. Each energy had a search for lower electronic states. rev-vdW-DF2's also tested for a magnet, and the other methods have spin only where it found one. In a bond or a structure the slab's atoms are marked (s) and the layer's (l), and z is from the slab's highest atom under the layer alone. Atoms count as bonded within 1.22 times the sum of their covalent radii plus 0.1 Å, and hollows of different stacking aren't told apart. Wavenumbers are with the slab held still, so by the reduced mass the stretch of a bond to one of its atoms is too low, by up to about half where that atom is much the lighter. The layer is held still too, so the stretch of a heavy atom's bond to one of its light atoms can be several times too low. The layer's copies are spectators, and whatever the equation names is added to them. Every structure has that same count, which stay whole on the slab but are arranged anew, and its energy is taken against the layer alone, as its own search arranged it, which needn't be the lowest way. What is added can squeeze the spectators into the rest of a small cell, which can cost more than on a wide face at this coverage. Only a metal atom that is added, bare or in a complex, may bond to spectators, and not if one of its ligands is their like. Any other bond to one counts as another species, and so as another step. Whether such a layer would form, or last at a process's temperature, isn't tested here.", "the_layer_alone_in_rev-vdW-DF2": {"copies_by_their_bonds": {"C to 1 Ru": 6}}, "known_errors": ["Against 9 binding energies of H, O and small molecules on Ru, Rh and Ir, derived from measurements, the mean absolute error was 0.33 eV (29% of the mean size) in rev-vdW-DF2, 0.49 (43%) in r²SCAN+rVV10, 0.33 (29%) in optB88-vdW and 0.29 (25%) in RPBE. In rev-vdW-DF2, all of them were too strong. RPBE's error is mostly that of NH₃ and two alkanes, which it binds too weakly or not at all. In rev-vdW-DF2, 7 differences between them of over 0.2 eV (0.61 on average) were 25% off, and 100% had the right sign. So rev-vdW-DF2 missed our pass mark (0.2 eV and 25%, with differences under 50% off and 85% right in sign). Trends between faces are barely tested. No measured case had a halogen, a precursor or a large ligand, or was on Mo or a compound.", "That check is of clean faces. Among spectators only two values were checked, water's binding among O on Ru and CO's barrier to burning among O on Rh (with 0.44 of a layer, against the measured 0.5), and the mean absolute error was 0.18 eV (20% of the mean size) in rev-vdW-DF2, 0.33 (37%) in r²SCAN+rVV10, 0.18 (21%) in optB88-vdW and 0.27 (30%) in RPBE. These are too few for a pass.", "A lower arrangement may exist. A fragment that is no step's reactant has seldom had such a start.", "Of 161 random states and tops on covered faces, a search twice as long from another seed found one lower by over 0.1 eV for 29 (18%), by 1.12 eV at most, and only a higher one for 25. It found one for 1 of the 2 that had none.", "In 14 random cases with no spin in the narrower cells, VASP's r²SCAN+rVV10 gave the saddles' heights over their two ends within 0.008 eV of this program's on average (1.0% of their mean size), and 0.04 eV at worst."], "search": "The learned potential PET-MAD relaxed 72 starts, and then 32 changes to the lowest. Another learned potential relaxed the lowest again. DFT relaxed 3 of the proposed structures.", "reaction": "CH3OH(g) → CH3OH*", "its_energy_eV": {"covered": {"rev-vdW-DF2": -1.06, "r²SCAN+rVV10": -1.21, "optB88-vdW": -1.07, "RPBE": -0.06, "range": "1.15 eV, 135% of their mean size (0.15 eV without RPBE)", "signs": "agree"}, "clean": {"rev-vdW-DF2": -0.76, "r²SCAN+rVV10": -0.92, "optB88-vdW": -0.78, "RPBE": -0.12}}, "rise_from_the_clean_face_eV": {"rev-vdW-DF2": -0.3, "r²SCAN+rVV10": -0.3, "optB88-vdW": -0.28, "RPBE": 0.06, "range": "0.36 eV, 153% of their mean size (0.02 eV without RPBE)", "signs": "differ, but only by RPBE's"}, "in_rev-vdW-DF2": {"bonded": "O to 1 Ru", "bonded_on_the_clean_face": "O to 1 Ru", "bonds_to_the_slab_Å": {"O5–Ru(s)": [2.23]}, "own_bonds_Å": {"C1–H2": 1.1, "C1–H3": 1.1, "C1–H4": 1.1, "C1–O5": 1.45, "O5–H6": 0.99}, "bader_charge_e": 0.09, "bader_charges_e": {"C1": 0.45, "H2": 0.04, "H3": 0.05, "H4": 0.03, "O5": -1.08, "H6": 0.6}, "work_function_eV": {"the_layer_alone": 6.17, "with_it": 5.72}, "wavenumbers_cm-1": "76 118 162 169 194 294 688 967 1084 1120 1373 1405 1423 1434 2924 3008 3038 3333", "to_the_nearest_spectators_Å": ["H6–O(l) 1.86", "H2–O(l) 2.85", "H4–O(l) 2.92"], "structure_Å": "C1 0.00 0.00 2.99; H2 0.91 0.57 2.74; H3 -0.26 0.16 4.04; H4 0.17 -1.07 2.79; O5 -1.07 0.52 2.16; H6 -1.92 0.09 2.44; Ru(s) -0.99 0.58 -0.06; O(l) -3.52 -0.86 2.48; O(l) 3.11 2.36 3.00; O(l) -0.72 -3.84 3.01"}, "run_times": ["a search for a fragment's layers with the learned potential PET-MAD (104 atoms): 2,716 s on 16 vCPUs (AMD EPYC).", "anneals by molecular dynamics, and relaxations with a learned potential, and not DFT (76 atoms): 101 s on one shared H100.", "relaxations with a learned potential, and not DFT, 2 runs (76 to 82 atoms): 2 s each on one shared H100.", "rev-vdW-DF2 relaxation of a slab in our DFT code, 7 runs (76 to 82 atoms): 64 to 302 s each on 16 vCPUs (AMD EPYC, Intel Xeon).", "rev-vdW-DF2 single point on a slab in our DFT code, with a search for lower electronic states, 3 runs (76 to 82 atoms): 46 to 412 s each on 16 vCPUs (AMD EPYC).", "a search for a fragment's poses with the learned potential PET-MAD (70 atoms): 134 s on 16 vCPUs (AMD EPYC).", "a search for a fragment's poses among spectators with the learned potential PET-MAD (82 atoms): 514 s on 16 vCPUs (AMD EPYC).", "r²SCAN+rVV10 single point on a slab in our DFT code, with a search for lower electronic states, 2 runs (76 to 82 atoms): 111 to 649 s each on 16 vCPUs (AMD EPYC, Intel Xeon).", "optB88-vdW single point on a slab in our DFT code, with a search for lower electronic states, 2 runs (76 to 82 atoms): 48 to 59 s each on 16 vCPUs (AMD EPYC).", "RPBE single point on a slab in our DFT code, with a search for lower electronic states, 2 runs (76 to 82 atoms): 41 to 45 s each on 16 vCPUs (AMD EPYC).", "rev-vdW-DF2 force constants of an adsorbate by finite differences in our DFT code (82 atoms): 1,003 s on 16 vCPUs (Intel Xeon)."]}